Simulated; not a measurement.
{"formula": "C12H19BO4", "space_group": "P-1", "property": "band gap", "method": {"name": "HSE06, without phonons or spin–orbit coupling, but for the values that name the coupling", "program": "dft", "known_error": "In our tests on crystals of molecules or rare-gas atoms, HSE06's gap was 2 to 4.6 eV narrower than our G₀W₀'s and 3.8 narrower than one measured band gap, though 0.3 above one edge of absorption."}, "notes": ["Coordinates of k are in the reciprocal axes of the conventional cell."], "values": {"band_gap_eV": 4.48, "gap_type": "direct", "valence_top_at": "zone-boundary point k = (0.5, −0.5, 0)", "conduction_bottom_at": "zone-boundary point k = (0.5, −0.5, 0)", "least_direct_gap_eV": 4.48, "band_gap_with_spin_orbit_eV": 4.48}, "structure": {"cell": {"a": 7.768, "b": 8.607, "c": 9.205, "alpha": 101.93, "beta": 91.5, "gamma": 92.46}, "sites": [["C", "2i", 0.0083, 0.2048, 0.2125], ["C", "2i", 0.1, 0.7031, 0.8757], ["C", "2i", 0.1171, 0.2397, 0.4642], ["C", "2i", 0.1395, 0.7959, 0.0333], ["C", "2i", 0.1311, 0.3388, 0.6055], ["C", "2i", 0.1846, 0.0892, 0.438], ["C", "2i", 0.2115, 0.2851, 0.7199], ["C", "2i", 0.263, 0.0382, 0.557], ["C", "2i", 0.2797, 0.1343, 0.7008], ["C", "2i", 0.3082, 0.7829, 0.3991], ["C", "2i", 0.3768, 0.5096, 0.2671], ["C", "2i", 0.3821, 0.6279, 0.4154], ["H", "2i", 0.0212, 0.8215, 0.0935], ["H", "2i", 0.0314, 0.5898, 0.8782], ["H", "2i", 0.0573, 0.9091, 0.7821], ["H", "2i", 0.0768, 0.4546, 0.6214], ["H", "2i", 0.1339, 0.1819, 0.1627], ["H", "2i", 0.1729, 0.0127, 0.329], ["H", "2i", 0.1713, 0.7665, 0.3656], ["H", "2i", 0.2105, 0.9084, 0.0336], ["H", "2i", 0.2189, 0.7274, 0.094], ["H", "2i", 0.22, 0.6747, 0.8184], ["H", "2i", 0.2232, 0.3616, 0.8297], ["H", "2i", 0.245, 0.4851, 0.2212], ["H", "2i", 0.3086, 0.5791, 0.497], ["H", "2i", 0.3775, 0.8348, 0.3172], ["H", "2i", 0.4267, 0.3964, 0.28], ["H", "2i", 0.4421, 0.1428, 0.046], ["H", "2i", 0.4544, 0.5539, 0.1855], ["H", "2i", 0.4373, 0.8827, 0.7154], ["H", "2i", 0.4846, 0.3486, 0.5413], ["B", "2i", 0.3732, 0.0839, 0.834], ["O", "2i", 0.0327, 0.2994, 0.3596], ["O", "2i", 0.327, 0.8907, 0.5408], ["O", "2i", 0.3787, 0.1835, 0.9695], ["O", "2i", 0.4533, 0.9409, 0.8177]], "relaxed_in": "r²SCAN+rVV10", "starting_structure": "a measured one from the Crystallography Open Database"}, "ground_state": {"method": "r²SCAN+rVV10", "program": "dft", "energy_above_hull_meV_per_atom": 144, "band_gap_eV": 3.7, "magnetic_order": "none"}, "notes_on_the_results": {"notes": ["Spin–orbit coupling doesn't change the gap in r²SCAN on this structure, and so is taken not to change HSE06's.", "The remaining notes are on the crystal's structure and ground state.", "Its volume ends 6% smaller than in the measured structure from which it began. The calculation leaves out thermal and zero-point expansion."]}, "run_times": {"this_property": ["HSE06 single point with band energies (72 atoms, 12 k-points, bands at 7 k-points): 43 s on 32 vCPUs (Intel Xeon).", "r²SCAN single point, 2 runs (72 atoms): 8 s (18 k-points) and 31 s (75 k-points) on 16 vCPUs (Intel Xeon).", "r²SCAN single point with band energies, 3 runs (72 atoms, 18 k-points): from 6 s (bands at 15 k-points) to 39 s (bands at 78 k-points) on 16 vCPUs, summing to 53 s.", "r²SCAN+SOC single point with band energies (72 atoms, 18 k-points, with a search for the band edges over many further k-points): 27 s on 16 vCPUs (Intel Xeon).", "Together these used 55 vCPU-minutes.", "Of these, the runs added for a study of the band edges with spin–orbit coupling (methods run: r²SCAN, r²SCAN+SOC) used 32 vCPU-minutes.", "A calculation may also rest on runs that weren't added for it."]}}